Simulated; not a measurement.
{"formula": "La6GeAs3P2", "space_group": "C2/m", "property": "relaxed structure and formation energy", "method": {"name": "r²SCAN+rVV10", "program": "dft"}, "notes": ["A learned potential took the relaxation's first steps, and DFT finished it. No distortion of lower symmetry was looked for, except any that an order of spins or orbitals brings, so the crystal may be unstable against one.", "The hull is built from a list of measured and predicted phases of these elements, in the same method. Most of those were relaxed by a learned potential and then loosely by DFT, which in a few left the potential's cell as it was.", "The states at the Fermi level are averaged over about 0.1 eV.", "A label such as La1 counts that element's sites, in the structure's order.", "Our list of phases has no other structure of this formula, so none was compared."], "structure": {"cell": {"a": 18.907, "b": 4.324, "c": 8.728, "beta": 103.1}, "sites": [["La", "4i", 0.1683, 0, 0.0891], ["La", "4i", 0.1687, 0, 0.5806], ["La", "4i", 0.4982, 0, 0.7442], ["Ge", "2a", 0, 0, 0], ["As", "2c", 0, 0, 0.5], ["As", "4i", 0.3335, 0, 0.1667], ["P", "4i", 0.3328, 0, 0.6646]], "relaxed_in": "r²SCAN+rVV10", "before_relaxation": {"source": "a calculated one from the Alexandria database", "space_group": "C2/m", "cell": {"a": 18.906, "b": 4.335, "c": 8.737, "beta": 102.93}, "sites": [["La", "4i", 0.1686, 0, 0.0905], ["La", "4i", 0.1689, 0, 0.5801], ["La", "4i", 0.4978, 0, 0.7437], ["Ge", "2a", 0, 0, 0], ["As", "2c", 0, 0, 0.5], ["As", "4i", 0.3337, 0, 0.1662], ["P", "4i", 0.3327, 0, 0.6644]]}}, "values": {"formation_energy_eV_per_atom": -1.626, "energy_above_hull_meV_per_atom": 58, "cohesive_energy_eV_per_atom": 5.43, "band_gap_eV": 0.0, "states_at_fermi_level_per_eV_per_atom": 0.47, "unenhanced_sommerfeld_coefficient_mJ_per_K2_per_mol_of_atoms": 1.1, "density_g_per_cm3": 5.7, "volume_Å3_per_atom": 28.96, "magnetic_order": "none", "dimensions_of_bonding": 3, "is_polar": false, "nearest_neighbours_Å": {"La–P": 3.02, "La–As": 3.04, "La–Ge": 3.1}, "neighbours": {"La1": "3 As (1 at 3.04 and 2 at 3.10 Å), 2 P at 3.05 Å and 1 Ge at 3.10 Å", "La2": "3 P (1 at 3.02 and 2 at 3.04 Å) and 3 As (2 at 3.10 and 1 at 3.11 Å) [LaP₃As₃ octahedron]", "La3": "3 As (2 at 3.04 and 1 at 3.10 Å), 1 P at 3.05 Å and 2 Ge at 3.10 Å [LaAs₃P, with angles of 90, 91 and 179°]", "Ge": "6 La at 3.10 Å [octahedron]", "As1": "6 La (4 at 3.04 and 2 at 3.11 Å)", "As2": "6 La (1 at 3.04 and 5 at 3.10 Å)", "P": "6 La (1 at 3.02, 2 at 3.04 and 3 at 3.05 Å)"}, "lowest_mixture_of_other_formulas": [{"formula": "LaAs", "space_group": "Fm-3m", "share_of_atoms": 0.5, "formation_energy_eV_per_atom": -1.834, "structure_is_from": "the Materials Project"}, {"formula": "LaP", "space_group": "Fm-3m", "share_of_atoms": 0.333, "formation_energy_eV_per_atom": -1.819, "structure_is_from": "the Materials Project"}, {"formula": "LaGe", "space_group": "Cmcm", "share_of_atoms": 0.167, "formation_energy_eV_per_atom": -0.961, "structure_is_from": "the Materials Project"}], "energy_above_that_mixture_meV_per_atom": 58}, "notes_on_the_results": {"notes": ["Through its 3 As and 2 P, La1 shares edges with 8 La, and corners with 9 La (La–P/As–La 91 to 179°). Through its 3 As and 3 P, La2 shares edges with 12 La, and corners with 6 La (La–P/As–La 179 to 180°). Through its 3 As and 1 P, La3 shares edges with 5 La, and corners with 10 La (La–As/P–La 91 to 180°). That count leaves out Ge.", "The formation energy is relative to double hcp La, diamond Ge, grey As and black P (measured enthalpies usually start from red P or else from white P, which lies higher).", "No lower state came from starting with parallel or opposed spins."], "on_the_method": {"known_error": "On compounds with a large volume per atom in our tests, it missed measured formation enthalpies by 0.06 eV per atom and volumes by 1.7% on average. Its competing phases and elements may have used any of our builds. Put on one zero, their energies agreed within 0.13 meV per atom in nine of ten, but about one magnetic run in fifty ended in another state."}}, "run_times": {"relaxation_and_ground_state": ["The learned potential PET-MAD, first guess at the structure, which DFT may not use (12 atoms): 12 s on 4 vCPUs (AMD EPYC).", "r²SCAN+rVV10 single point (12 atoms, 36 k-points, spin-polarised): 25 s on 4 vCPUs (AMD EPYC).", "r²SCAN+rVV10 single point, 11 runs: from 8 s (12 atoms, 108 k-points, light settings) to 34 s (24 atoms, 48 k-points, spin-polarised, light settings) on 16 vCPUs (AMD EPYC), summing to 3.4 min.", "r²SCAN+rVV10 relaxation (12 atoms, 135 k-points, 4 steps): 22 s on 16 vCPUs (AMD EPYC).", "r²SCAN+rVV10 single point with band energies (12 atoms, 162 k-points, bands at 204 k-points): 21 s on 16 vCPUs (AMD EPYC).", "Together these used 68 vCPU-minutes."]}}